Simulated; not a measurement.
{"formula": "Pd3PtB", "space_group": "Immm", "property": "Bader charges", "method": {"name": "r²SCAN, with Bader's analysis of the density", "program": "our DFT code", "known_error": "In our tests on over 100 crystals, our DFT code's and VASP's mean charges of an element differed by 0.01 e in the median, and by about 0.3 e at most, in perchlorates, where our DFT code's match a calculation with all the electrons."}, "notes": ["A Bader charge is not an oxidation state: in a salt it's usually smaller, and in an alloy it also counts how the atoms share the space.", "Our own script averages the atoms' charges, and gives any maximum of the density on a bond between two like atoms of a non-metal or metalloid to those atoms.", "Electrons between the atoms, as in an electride, count as an atom's unless the density has a maximum there.", "The values leave out spin–orbit coupling."], "values": {"mean_charges_e": {"Pd": -0.04, "Pt": -0.35, "B": 0.47}, "mean_basin_volumes_Å3": {"Pd": 15.5, "Pt": 17.1, "B": 5.4}}, "structure": {"cell": {"a": 5.673, "b": 6.109, "c": 7.95}, "sites": [["Pd", "4e", 0.2509, 0, 0], ["Pd", "8l", 0, 0.2492, 0.2595], ["Pt", "4f", 0.2568, 0.5, 0], ["B", "4g", 0, 0.2532, 0]], "relaxed_in": "r²SCAN", "starting_structure": "a calculated one from the Alexandria database"}, "ground_state": {"method": "r²SCAN", "program": "our DFT code", "energy_above_hull_meV_per_atom": 0, "magnetic_order": "none"}, "run_times": {"this_property": ["Our DFT code, r²SCAN single point with Bader charges (10 atoms, 640 k-points): 40 s on 4 vCPUs (AMD EPYC)."]}}